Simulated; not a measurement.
{"formula": "C20H20AgF6N4P", "space_group": "I-4", "property": "orbital make-up of the electronic states", "method": {"name": "r²SCAN+rVV10, with Löwdin's projections of the states", "program": "our DFT code", "known_error": "In our tests on 61 crystals, our DFT code and VASP agreed within 0.05 eV on a centre and 1 point on a share nine times in ten, but another choice of orbitals often changes a share by 10 to 60% of itself, and typically moves a centre by 0.1 eV, or by 0.3 for an early metal's d and 0.7 for a metal's p."}, "notes": ["Our DFT code projects the states on free atoms' orbitals, made orthogonal by Löwdin's method, and our own script averages over energy, so counts and shares are approximate.", "A shell's centre is the mean energy of the middle 80% of its filled states, over all its element's atoms, and its marks are the means around their 10% and 90% points. Its count includes its share of the bonds, so a formally empty shell has one too.", "Energies are from the valence-band top, and states are counted down to −12 eV. A shell may have gaps between its marks, so its centre is a mean and needn't be a level. Weight in a distant band can pull a mark far out, and the centre too.", "The shares of the highest filled and the lowest empty state are means over any states that are degenerate with them. Those within 0.3 eV can differ, since a flatter band nearby can outweigh that state.", "The rest of the states lies in shells that aren't named, such as most elements' outer s, or in no orbital, as between the atoms. Most metals' empty p shells aren't projected on, so their neighbours' counts and shares take in part of that weight.", "The remaining notes are on the crystal's structure and ground state.", "r²SCAN+rVV10 puts Cu's and Ag's filled d levels too high, so such a compound's gap is typically 0.6 to 1.1 eV too narrow, and can close."], "caution": "Some of these results are doubtful; see the notes after them.", "values": {"filled_shells": {"Ag 4d": {"electrons_per_atom": 9.9, "centre_eV": -1.72, "lower_mark_eV": -3.4, "upper_mark_eV": -0.3}, "C 2p": {"electrons_per_atom": 2.9, "centre_eV": -5.56, "lower_mark_eV": -10.4, "upper_mark_eV": -2.0}, "P 3p": {"electrons_per_atom": 0.8, "centre_eV": -8.48, "lower_mark_eV": -8.7, "upper_mark_eV": -8.0}, "N 2p": {"electrons_per_atom": 3.6, "centre_eV": -4.91, "lower_mark_eV": -10.3, "upper_mark_eV": -1.4}, "H 1s": {"electrons_per_atom": 0.7, "centre_eV": -6.61, "lower_mark_eV": -10.8, "upper_mark_eV": -3.7}, "F 2p": {"electrons_per_atom": 5.6, "centre_eV": -5.37, "lower_mark_eV": -8.7, "upper_mark_eV": -3.4}}, "shares_within_0.3_eV_of_the_valence_band_top_percent": {"Ag 4d": 54, "N 2p": 28, "C 2p": 6, "H 1s": 3, "the rest": 10}, "shares_within_0.3_eV_of_the_conduction_band_bottom_percent": {"C 2p": 70, "N 2p": 23, "Ag 4d": 1, "the rest": 6}, "shares_of_the_highest_filled_state_percent": {"Ag 4d": 54, "N 2p": 28, "C 2p": 6, "H 1s": 3, "the rest": 10}, "shares_of_the_lowest_empty_state_percent": {"C 2p": 69, "N 2p": 24, "H 1s": 1, "the rest": 7}}, "structure": {"cell": {"a": 13.404, "c": 5.838}, "sites": [["Ag", "2a", 0, 0, 0], ["C", "8g", 0.0657, 0.2174, 0.8347], ["C", "8g", 0.0962, 0.2912, 0.6838], ["C", "8g", 0.0957, 0.8533, 0.3711], ["C", "8g", 0.1543, 0.2642, 0.4961], ["C", "8g", 0.1647, 0.8194, 0.5303], ["P", "2c", 0, 0.5, 0.25], ["N", "8g", 0.0893, 0.1208, 0.8076], ["H", "8g", 0.0199, 0.2358, 0.9822], ["H", "8g", 0.0175, 0.8343, 0.3866], ["H", "8g", 0.0738, 0.3678, 0.7121], ["H", "8g", 0.1399, 0.7741, 0.6726], ["H", "8g", 0.1774, 0.3199, 0.3724], ["F", "4f", 0, 0.5, 0.5261], ["F", "8g", 0.0211, 0.6191, 0.2495]], "relaxed_in": "r²SCAN+rVV10", "starting_structure": "a measured one from the Crystallography Open Database"}, "ground_state": {"method": "r²SCAN+rVV10", "program": "our DFT code", "energy_above_hull_meV_per_atom": 207, "magnetic_order": "none"}, "notes_on_the_results": {"notes": ["What a shell has below the lowest energy that is counted, as in the 2s bands of N, O and F, is left out, so its count can be short. That limit may run through a band here, so the marks and centres of C 2p, N 2p and H 1s may depend on it.", "The remaining notes are on the crystal's structure and ground state.", "Its volume ends 6% smaller than in the measured structure from which it began. The calculation leaves out thermal and zero-point expansion."]}, "run_times": {"this_property": ["Our DFT code, r²SCAN+rVV10 single point with density of states (52 atoms, 5×5×5 k-mesh, 11×11×11 k-mesh for the density of states): 2.9 min on 16 vCPUs (AMD EPYC)."]}}